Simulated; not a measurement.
{"formula": "Ca3CoIrO6", "space_group": "C2/c", "property": "a calculation that gave no result", "of": {"calculation": "spin-polarised G₀W₀", "settings": {"start": "r²SCAN"}}, "method": {"name": "spin-polarised G₀W₀, for the crystal as relaxed in r²SCAN+U (U = 2.3 eV on Co)", "program": "VASP 6.6.1"}, "notes": ["The remaining notes are on the crystal's structure and ground state.", "With spin–orbit coupling a gap in r²SCAN+U is usually too narrow, so it needn't be nearer the real one than the gap without.", "The magnetic orders were compared without spin–orbit coupling, which is strong on Ir, and can change which is lowest.", "r²SCAN+U can choose the wrong magnetic order, or give one to a crystal that really has none.", "With a U, an order of the d orbitals can distort a crystal far more than it really does."], "caution": "The crystal's structure or ground state is in some doubt; see the notes after the results.", "structure": {"cell": {"a": 9.066, "b": 9.193, "c": 6.356, "beta": 91.8}, "sites": [["Ca", "4e", 0, 0.1115, 0.25], ["Ca", "8f", 0.1822, 0.4302, 0.3834], ["Co", "4e", 0, 0.7429, 0.25], ["Ir", "4c", 0.25, 0.25, 0], ["O", "8f", 0.0539, 0.3524, 0.0366], ["O", "8f", 0.1231, 0.0822, 0.91], ["O", "8f", 0.2331, 0.3208, 0.7044]], "relaxed_in": "r²SCAN+U (U = 2.3 eV on Co)", "starting_structure": "a calculated one from the Materials Cloud three-dimensional crystals database, as copied in the data set Massive Atomic Diversity"}, "ground_state": {"method": "r²SCAN+U", "program": "our DFT code", "energy_above_hull_meV_per_atom": 28, "magnetic_order": "antiferromagnetic", "kind_of_order_is_decided_in_this_method": false}, "notes_on_the_results": {"notes": ["In VASP the d electrons didn't stay in the orbitals that they fill in the ground state.", "The remaining notes are on the crystal's structure and ground state.", "The crystal's relaxation began in space group R-3c with 22 atoms in the primitive cell, and didn't keep that symmetry.", "The magnetic order is undecided, since the lowest states are too close to rank with confidence.", "The gap depends on the order: in r²SCAN+U and on the same k-points, another state, with a net moment of 4.0 μB per formula unit, has a gap that is 0.07 eV narrower.", "The ground state's band edges weren't searched for again with spin–orbit coupling, so its gap with that may be too wide.", "The crystal has moments on Ir, which has no U, and in our tests on such compounds the gap in r²SCAN+U was typically a third of HSE06's."]}, "run_times": {"this_calculation": ["VASP, G₀W₀@r²SCAN quasiparticle energies with ground states in r²SCAN+U and r²SCAN (44 atoms, 2 k-points, 1,408 bands, 100 eV screening cutoff, spin-polarised): 48 min on 16 vCPUs (AMD EPYC)."]}}